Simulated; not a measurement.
{"formula": "In2MoO4(TeO3)2", "space_group": "P2_1/c", "property": "point defect", "of": {"defect": "Mo vacancy"}, "method": {"name": "r²SCAN+rVV10 supercell at one k-point, searched from several starting structures in PBEsol, corrected for its size, and set against HSE06's band edges", "program": "VASP 6.6.1, with our DFT code for the band edges and the permittivity, and pydefect 0.10.1 for the correction", "known_error": "This sort of defect wasn't checked systematically, but donors' levels deeper than 0.1 eV were 0.4 eV from measured ones on average, and anion vacancies' 0.6 eV; formation energies were 0.5 eV off for Schottky and Frenkel pairs, nearly all in halides, and a like calculation of neutral oxygen vacancies was 0.8 eV off."}, "notes": ["Charges from +2 to −6 were calculated, in a supercell of 120 atoms whose images lie 10.7 Å apart. There, at one mean-value k-point, away from Γ, VASP relaxed 76 defect structures with PBEsol, and then, with r²SCAN+rVV10, the best at each charge that the defect held. A relaxation stops, often at its first step in the second functional, once it is predicted to gain under 4 meV more in the first or 8 meV in the second, and that gain is counted. One that runs out of steps may have up to 50 meV left. The size correction (after Kumagai and Oba) uses a static permittivity of 11.9 to 19.5 by axis.", "Each charge's spin was chosen at a k-point that splits degenerate levels, and in PBEsol unless another came close there, so a higher one may be the true one. Only the nearest neighbours are listed, so longer bonds may be left out.", "The remaining notes are on the crystal's structure and ground state.", "In a wide-gap oxide of Ti, V, Nb, Ta, Mo or W, the gap in r²SCAN+rVV10 is typically 0 to 15% below the measured edge of absorption, by our tests."], "caution": "Some of these results are doubtful; see the notes after them.", "values": {"stable_charges": null, "transition_levels": null, "formation_energy_with_fermi_level_at_valence_band_top_eV": null, "formation_energy_with_fermi_level_in_mid_gap_eV": null}, "structure": {"cell": {"a": 11.97, "b": 5.341, "c": 16.88, "beta": 131.83}, "sites": [["In", "4e", 0.0312, 0.2079, 0.1863], ["In", "4e", 0.1811, 0.7408, 0.1252], ["Mo", "4e", 0.3305, 0.7302, 0.3924], ["Te", "4e", 0.1879, 0.1945, 0.4657], ["Te", "4e", 0.3923, 0.2346, 0.7649], ["O", "4e", 0.0163, 0.1044, 0.9153], ["O", "4e", 0.0824, 0.0486, 0.3256], ["O", "4e", 0.1023, 0.5926, 0.9791], ["O", "4e", 0.189, 0.5306, 0.3732], ["O", "4e", 0.2067, 0.0759, 0.7186], ["O", "4e", 0.2549, 0.5687, 0.779], ["O", "4e", 0.2757, 0.0847, 0.134], ["O", "4e", 0.393, 0.5825, 0.9989], ["O", "4e", 0.3973, 0.5571, 0.2021], ["O", "4e", 0.48, 0.5783, 0.418]], "relaxed_in": "r²SCAN+rVV10", "starting_structure": "a measured one from the Crystallography Open Database"}, "ground_state": {"method": "r²SCAN+rVV10", "program": "our DFT code", "energy_above_hull_meV_per_atom": 0, "magnetic_order": "none"}, "notes_on_the_results": {"notes": ["The band edges are HSE06's, by our DFT code, 3.9 eV apart. Aligned by the mean electrostatic potential, HSE06's valence-band top lies 0.54 eV below r²SCAN+rVV10's, and its conduction-band bottom 0.32 eV above r²SCAN+rVV10's, whose gap is 3.06 eV with the supercell's settings. These values leave out spin–orbit coupling, which hardly changes the ground state's gap. Unless it is said below, a deep level stays put while those edges move, so its depth changes by that edge's shift.", "The defect's levels aren't settled, since at a charge of −2 a run didn't finish or didn't settle.", "The study goes on without counting those runs of the defect, so none of the numbers below is settled. As the Fermi level rises through the gap, the defect's charge goes from +2 to +1, then −2, then −6. (+2/+1) lies 1.66 eV above the valence-band top and 2.26 eV below the conduction-band bottom. (+1/−2) lies 1.71 eV above the valence-band top and 2.21 eV below the conduction-band bottom. It takes more than one electron at once (negative U), and there the charge 0 lies 0.45 eV higher and −1 lies 0.27 eV higher. (−2/−6) lies 2.70 eV above the valence-band top and 1.22 eV below the conduction-band bottom. It takes more than one electron at once (negative U), and there the charge −3 lies 0.25 eV higher, −4 lies 0.13 eV higher and −5 lies 0.16 eV higher with its hole self-trapped (and its self-interaction taken out).", "At a charge of −6, its 4 nearest O (at first 1.73 to 1.84 Å away) move by 0.4 to 0.6 Å outwards. At a charge of −2, with two unpaired electrons and 98% of the atoms' spin on two O, its 4 nearest O (at first 1.73 to 1.84 Å away) move by up to 0.5 Å outwards and 0.9 Å inwards, and two O have formed a bond of 1.22 Å. At a charge of +1, with one unpaired electron and 94% of the atoms' spin on two O, one O atom nearby moves 1.5 Å away from the site, and then has 1 Te at 1.84 Å and 1 Mo at 2.22 Å, while 4 other O atoms move 0.8 to 1.3 Å, and two O have formed a bond of 1.32 Å. At a charge of +2, with two unpaired electrons and 95% of the atoms' spin on two O, one O atom nearby moves 1.5 Å away from the site, and then has 1 Te at 1.84 Å and 1 Mo at 2.25 Å, while 4 other O atoms move 0.8 to 1.3 Å, and two O have formed a bond of 1.22 Å.", "Formation energy, not settled: 5.45 eV with the Fermi level in mid-gap (2.59 eV at the valence-band top and −3.33 eV at the conduction-band bottom), under the conditions of growth that favour the defect most, with a chemical potential, counted from the element at 0 K, of −4.20 eV for Mo, in equilibrium with solid In₂TeO₆ from the Materials Project, solid MoO₃ from the Materials Project and solid MoTe₂O₇ from the Materials Project. Under the conditions that favour it least, it costs 1.24 eV more. Where the energy is below zero, the defect would form until it had moved the Fermi level.", "At a charge of 0 the defect can capture a hole from the valence-band top, which frees 2.16 eV. Its luminescence isn't settled, since its levels aren't, so these numbers are only for information. The atoms then rearrange, by 22.1 amu^½ Å in mass-weighted distance, and give 1.75 eV to phonons, so the emission peaks at 0.40 eV. Of that relaxation, 0.25 eV is the correction for the cell's size, mostly for the ions' polarisation beyond it. The motion and its forces are only those within the cell. An atom moves by 1.5 Å or more, so that distance is too long if a like site lies nearer. By the forces that set off that motion, the phonons' mean energy is 21 meV, and so the Huang–Rhys factor is 83. That makes the band 0.45 eV wide at half its height in the cold, and 0.73 eV at 300 K. The two states' parabolas cross 0.02 eV up, which is the classical barrier to capture without light. Any error in HSE06's gap passes into these energies. This capture is at the level (+1/0), 2.16 eV above the valence-band top and 1.76 eV below the conduction-band bottom. That isn't among the levels above, since the state at a charge of 0 misses being stable by 0.45 eV where it comes nearest. In that state, one O atom nearby moves 1.5 Å, into the empty site, and then has 2 O at 1.41 to 1.45 Å, while one other O atom moves 1.3 Å towards the site, and 4 atoms have between them formed 3 O–O bonds of 1.41 to 1.46 Å.", "At a charge of −2 at least one starting structure didn't settle, or rearranged the whole cell, and is left out. At a charge of −4 or above, the vacancy's holes can bond the anions around it in many ways. So further starting structures brought those anions together, or moved one towards the empty site. The most promising new structures, if any, were also relaxed in r²SCAN+rVV10, and count where it finds them clearly lower. A still lower one isn't ruled out. At a charge of −6 the correction for the cell's size is 3.6 eV. It takes the charge as a point, and hasn't been tested here at so high a charge, so what rests on that state is less sure than usual."]}, "run_times": {"this_property": ["Our DFT code, r²SCAN single point, 2 runs (60 atoms): 13 s (12 k-points) and 39 s (60 k-points) on 16 vCPUs (AMD EPYC).", "Our DFT code, r²SCAN single point with band energies, 4 runs (60 atoms): from 28 s (30 k-points, bands at 4 k-points) to 42 s (12 k-points, bands at 46 k-points) on 16 vCPUs (AMD EPYC), summing to 2.3 min.", "Our DFT code, HSE06 single point with band energies (60 atoms, 8 k-points, bands at 1 k-point): 6.3 min on 32 vCPUs (AMD EPYC).", "Our DFT code, r²SCAN DFPT Γ-point phonons, permittivity and Born charges with their ground state (60 atoms, 12 k-points, further k-points of its own for the field's response): 9.2 min on 16 vCPUs (AMD EPYC).", "pydefect, finite-size charge corrections, 91 runs: 2 to 7 s each on 4 vCPUs, summing to 4.6 min.", "Its runs, timed or not, include those on the perfect crystal, and any on an element, but not those behind its hull of competing phases."]}}